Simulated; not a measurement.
{"formula": "YAl3N4", "space_group": "Cm", "property": "a dopant's or impurity's charge states, levels and formation energy", "of": {"defect": "Re on Y's site"}, "series": ["Guests on Y's site in YAl3N4 (Cm)", "Re on Y's site in different crystals"], "results": {"r²SCAN": {"method": {"name": "r²SCAN supercell at one k-point, searched from several starting structures in PBEsol, corrected for its size, and set against HSE06's band edges, with the energies of the states that are stable or nearly so from a larger supercell of 144 atoms", "program": "VASP 6.6.1 for the supercells and the alignment of the band edges, and our DFT code for the host's permittivities, gap in HSE06 and competing phases, with our own scripts for the search, the relaxations and the size correction", "known_error": "As it's run here, against 33 measured levels of 4d and 5d metals on a site (21 in Si or Ge), this method was 0.18 eV off on average, or 14% of the gap (35% at worst), and mostly too high, where guessing mid-gap is 26% off. Any that it didn't find in the gap (5) count as at its edge. That passed our mark. The tests of the method as it's run here weren't blind: the calculation, and our rules for which values count, were refined after results on those cases had been seen, though nothing was fitted to them. Formation energies were checked only for 8 interstitial 3d metals in Si, and were 0.43 eV (16%) from measured ones on average, and mostly too low.", "formation_energies": "They are VASP's, all lowered by 0.28 eV, which is our DFT code's difference from it on single points at a charge of +2, each with its own elements. That is because VASP's PAW files here are lighter. At a charge of +4 the shifted energy still lies about 0.24 eV above our DFT code's."}, "values": {"host_band_gap_in_HSE06_eV": 3.71, "stable_charges": [4, 3, 2, 1, 0, -2], "transition_levels": [{"charges": "+4/+3", "above_valence_band_eV": 0.28, "below_conduction_band_eV": 3.43}, {"charges": "+3/+2", "above_valence_band_eV": 1.09, "below_conduction_band_eV": 2.62}, {"charges": "+2/+1", "above_valence_band_eV": 1.96, "below_conduction_band_eV": 1.75}, {"charges": "+1/0", "above_valence_band_eV": 2.81, "below_conduction_band_eV": 0.9}, {"charges": "0/-2", "above_valence_band_eV": 3.51, "below_conduction_band_eV": 0.2}], "formation_energy_with_fermi_level_at_valence_band_top_eV": {"+4": -4.55, "+3": -4.27, "+2": -3.18, "+1": -1.21, "0": 1.6, "-1": 5.35, "-2": 8.62, "-3": 12.79}, "formation_energy_with_fermi_level_in_mid_gap_eV": 0.53, "growth_for_these_energies": {"favours_the_defect": "most", "chemical_potentials_from_elements_at_0_K_eV": {"Re": 0.0, "Y": -2.89}, "in_equilibrium_with": ["the phases into which the crystal would decompose, in its place", "N₂ gas at 1000 K and 1 bar", "elemental Re", "solid YN from the Materials Project"]}, "unpaired_electrons": {"+4": 0, "+3": 1, "+2": 2, "+1": 1, "0": null, "-2": null}}, "bader_charges": {"method": "Bader's partition of r²SCAN's density in our DFT code, on VASP's structures and spins, in units of e. They are usually much smaller than formal charges.", "by_the_cell's_charge": {"+4": {"guest": 2.3, "atom_that_it_replaces": 1.93, "nearest_neighbours": [{"element": "N", "count": 4, "mean_charge": -1.69, "in_the_perfect_crystal": -2.27}]}, "+3": {"guest": 2.08, "atom_that_it_replaces": 1.93, "nearest_neighbours": [{"element": "N", "count": 4, "mean_charge": -1.81, "in_the_perfect_crystal": -2.27}]}, "+2": {"guest": 1.84, "atom_that_it_replaces": 1.93, "nearest_neighbours": [{"element": "N", "count": 4, "mean_charge": -1.91, "in_the_perfect_crystal": -2.27}]}, "+1": {"guest": 1.53, "atom_that_it_replaces": 1.93, "nearest_neighbours": [{"element": "N", "count": 4, "mean_charge": -1.99, "in_the_perfect_crystal": -2.27}]}, "0": {"guest": 1.18, "atom_that_it_replaces": 1.93, "nearest_neighbours": [{"element": "N", "count": 4, "mean_charge": -2.07, "in_the_perfect_crystal": -2.27}]}, "−2": {"guest": 0.21, "atom_that_it_replaces": 1.93, "nearest_neighbours": [{"element": "N", "count": 3, "mean_charge": -2.11, "in_the_perfect_crystal": -2.24}]}}}, "second_code": {"method": "Our DFT code repeated the stable states in r²SCAN as single points on VASP's structures and spins, with its own PAW files and its own energies of the elements. It then searched each for a lower electronic state, with the spin free and the atoms held. The structures, the band edges, any change in a larger supercell and any hydrogen-like estimate are taken from the first calculation, so those aren't checked.", "levels_above_valence_band": {"(+4/+3)": {"VASP_eV": 0.28, "dft_eV": 0.42, "difference_as_percent_of_the_gap": 3.6}, "(+3/+2)": {"VASP_eV": 1.09, "dft_eV": 1.2, "difference_as_percent_of_the_gap": 2.7}, "(+2/+1)": {"VASP_eV": 1.96, "dft_eV": 2.02, "difference_as_percent_of_the_gap": 1.6}, "(+1/0)": {"VASP_eV": 2.81, "dft_eV": 2.9, "difference_as_percent_of_the_gap": 2.3}, "(0/−2)": {"VASP_eV": 3.51, "dft_eV": 3.53, "difference_as_percent_of_the_gap": 0.5}}, "formation_energy_from_the_elements_in_mid_gap": {"VASP_eV": 3.7, "dft_eV": 3.42, "difference_as_percent": -7.5}, "search_by_charge": {"+4": "It found no state more than 0.05 eV lower.", "+3": "It found no state more than 0.05 eV lower.", "+2": "It found no state more than 0.05 eV lower.", "+1": "It found no state more than 0.05 eV lower.", "0": "It found no state more than 0.05 eV lower.", "−2": "It found no state more than 0.05 eV lower."}}, "g0w0": {"method": "Our DFT code ran G₀W₀ from r²SCAN, without spin–orbit coupling, on the host's own cell, with a k-mesh of 4×3×4, and on the defect's closed shells, with the supercell's 72 sites and one k-point. A closed shell's quasiparticle gives the level with the atoms held, and our own code corrects that for the cell's size, taking its charge as a point. VASP's energy of the relaxation that follows is added where an electron leaves, and subtracted where one arrives. A level that takes several electrons at once is the mean of its steps. These levels weren't converged in the cell's size or checked against measurements, and a d or f level can depend strongly on the functional from which G₀W₀ starts.", "host's_gap_eV": 4.09, "levels": {"(+4/+3)": {"r²SCAN's_level_as_percent_of_HSE06's_gap": 8, "G₀W₀'s_level_above_its_valence_band_eV": 0.2, "as_percent_of_its_gap": 5, "steps": [{"from_charge": 4, "to_charge": 3, "G₀W₀'s_level_with_the_atoms_held_eV": 0.74, "r²SCAN's_relaxation_energy_eV": 0.6, "change_in_a_larger_supercell_eV": 0.06}]}, "(+1/0)": {"r²SCAN's_level_as_percent_of_HSE06's_gap": 76, "G₀W₀'s_level_above_its_valence_band_eV": 2.9, "as_percent_of_its_gap": 71, "steps": [{"from_charge": 0, "to_charge": 1, "G₀W₀'s_level_with_the_atoms_held_eV": 2.44, "r²SCAN's_relaxation_energy_eV": 0.56, "change_in_a_larger_supercell_eV": -0.1}]}}}}, "HSE06": {"method": {"name": "HSE06 supercell at one k-point, with the atoms relaxed from where r²SCAN left them after a search in PBEsol, and also from where the other hybrid did, and corrected for its size, with r²SCAN's changes of energy in a larger supercell of 144 atoms", "program": "Our DFT code, after the semilocal runs in VASP 6.6.1, with our own scripts for the search, the relaxations and the size correction", "known_error": "As it's run here, against 33 measured levels of 4d and 5d metals on a site (21 in Si or Ge), this method was 0.12 eV off on average, or 10% of the gap (32% at worst), and mostly too high, where guessing mid-gap is 26% off. Any that it didn't find in the gap (6) count as at its edge. That passed our mark. The tests of the method as it's run here weren't blind: the calculation, and our rules for which values count, were refined after results on those cases had been seen, though nothing was fitted to them."}, "values": {"host_band_gap_eV": 3.73, "stable_charges": [4, 3, 2, 1, 0, -2], "transition_levels": [{"charges": "+4/+3", "above_valence_band_eV": 0.24, "below_conduction_band_eV": 3.49}, {"charges": "+3/+2", "above_valence_band_eV": 1.05, "below_conduction_band_eV": 2.68}, {"charges": "+2/+1", "above_valence_band_eV": 1.88, "below_conduction_band_eV": 1.85}, {"charges": "+1/0", "above_valence_band_eV": 2.77, "below_conduction_band_eV": 0.96}, {"charges": "0/-2", "above_valence_band_eV": 3.47, "below_conduction_band_eV": 0.26}], "capture_of_a_carrier": {"charge_before": 1, "captures": "hole", "zero_phonon_line_eV": 1.88, "relaxation_energy_eV": 0.73, "mean_phonon_energy_meV": 69, "huang_rhys_factor": 10.6, "classical_barrier_to_nonradiative_capture_eV": 0.46, "emission_peak_if_radiative_eV": 1.15, "emission_width_at_300_K_eV": 0.56}}}, "DD-RSH-CAM": {"method": {"name": "DD-RSH-CAM supercell at one k-point, with the atoms relaxed from where r²SCAN left them after a search in PBEsol, and also from where the other hybrid did, and corrected for its size, with r²SCAN's changes of energy in a larger supercell of 144 atoms", "program": "Our DFT code, after the semilocal runs in VASP 6.6.1, with our own scripts for the search, the relaxations and the size correction", "known_error": "As it's run here, against 31 measured levels of 4d and 5d metals on a site (21 in Si or Ge), this method was 0.17 eV off on average, or 13% of the gap (32% at worst), and mostly too high, where guessing mid-gap is 25% off. Any that it didn't find in the gap (6) count as at its edge. That passed our mark. It gave no value for 2 more. The tests of the method as it's run here weren't blind: the calculation, and our rules for which values count, were refined after results on those cases had been seen, though nothing was fitted to them."}, "values": {"host_band_gap_eV": 4.26, "stable_charges": [4, 3, 2, 1, 0, -2], "transition_levels": [{"charges": "+4/+3", "above_valence_band_eV": 0.59, "below_conduction_band_eV": 3.67}, {"charges": "+3/+2", "above_valence_band_eV": 1.36, "below_conduction_band_eV": 2.9}, {"charges": "+2/+1", "above_valence_band_eV": 2.36, "below_conduction_band_eV": 1.9}, {"charges": "+1/0", "above_valence_band_eV": 3.24, "below_conduction_band_eV": 1.02}, {"charges": "0/-2", "above_valence_band_eV": 3.97, "below_conduction_band_eV": 0.29}], "capture_of_a_carrier": {"charge_before": 1, "captures": "hole", "zero_phonon_line_eV": 2.36, "relaxation_energy_eV": 0.78, "mean_phonon_energy_meV": 69, "huang_rhys_factor": 11.3, "classical_barrier_to_nonradiative_capture_eV": 0.81, "emission_peak_if_radiative_eV": 1.59, "emission_width_at_300_K_eV": 0.58}}}}, "formation_energy_from_the_elements_in_mid_gap": {"about": "The guest comes from its element at 0 K, and any atom that it replaces returns to its own, so no compound limits their chemical potentials. The Fermi level is in the middle of HSE06's gap, and each method has its own lowest charge there. The elements have r²SCAN's structures and magnetic orders in each method, but for weak moments and moves worth under 0.05 eV, and any change that r²SCAN found in a larger supercell is added in each. Unless it's noted otherwise, the r²SCAN and rev-vdW-DF2 values are VASP's, shifted by our DFT code's difference from it on single points in r²SCAN. The HSE06 value comes from the same code and supercells as its levels, with no dispersion forces. The rev-vdW-DF2 value comes from single points in VASP on r²SCAN's structures and spins, at each charge within 0.5 eV of the lowest in r²SCAN. HSE06's and rev-vdW-DF2's formation energies haven't been checked against measurements. The charge in mid-gap is +2 in r²SCAN, +2 in HSE06, +1 in rev-vdW-DF2. HSE06's value rests on elemental Re and Y, and a hybrid is poorly suited to a metal with partly filled d bands. The shift of VASP's values is 0.28 eV downwards.", "r²SCAN": {"program": "VASP, shifted towards our DFT code", "charge": 2, "energy_eV": 3.42}, "HSE06": {"program": "our DFT code", "charge": 2, "energy_eV": 3.61, "by_charge_with_fermi_level_at_valence_band_top_eV": {"+4": -1.41, "+3": -1.17, "+2": -0.12, "+1": 1.76, "0": 4.53, "−2": 11.46}}, "rev-vdW-DF2": {"program": "VASP, shifted towards our DFT code", "charge": 1, "energy_eV": 3.62}, "agreement": {"on_the_sign": "they agree", "spread_eV": 0.2, "spread_as_percent_of_the_mean_size": 6}}, "explaining_quantities": {"about": "These are for the first supercell, and the charges that came out stable, except those whose energy is only an estimate. Each functional relaxes from the last one's structure, and stops once it's predicted to gain under 8 meV more (16 in r²SCAN, after its first step), so distances may be a few hundredths of an Å off its own minimum, or still the last one's. One k-point can split bonds that should be equal, by as much as 6% for a soft centre in a narrow gap, and so a splitting of that size doesn't show a real distortion. A guest's move off its site may be false too. Orbitals are Kohn–Sham ones at the supercell's one k-point, which misses the band edges, and count from that functional's own valence-band top with no correction for the cell's charge, so they aren't transition levels. The nearest atoms needn't all be bonded.", "host_band_edges_on_r²SCAN's_structure_with_the_mean_potentials_aligned": {"r²SCAN": {"valence_band_top_eV": 0.0, "conduction_band_bottom_eV": 2.99}, "HSE06": {"valence_band_top_eV": -0.67, "conduction_band_bottom_eV": 3.04}}, "host_static_permittivity_in_r²SCAN_principal_values": [9.7, 9.8, 11.6], "r²SCAN": {"moments_and_shares": "within VASP's atomic spheres", "nearest_atoms_of_the_replaced_atom_Å": {"N": [2.13, 2.13, 2.2, 2.21]}, "by_charge": {"+4": {"nearest_atoms_Å": {"N": [1.81, 1.81, 1.84, 1.86]}, "guest_off_its_site_Å": 0.04, "largest_move_of_a_host_atom_Å": 0.35, "the_cell's_moment_μB": 0, "highest_filled_orbital": {"eV": -0.19, "percent_on_the_guest": 0}, "lowest_empty_orbital": {"eV": 0.93, "percent_on_the_guest": 63}}, "+3": {"nearest_atoms_Å": {"N": [1.85, 1.85, 1.91, 1.91]}, "guest_off_its_site_Å": 0.02, "largest_move_of_a_host_atom_Å": 0.3, "the_cell's_moment_μB": 1, "moment_on_the_guest_μB": 0.74, "highest_filled_orbital": {"eV": 0.54, "percent_on_the_guest": 61}, "lowest_empty_orbital": {"eV": 1.41, "percent_on_the_guest": 54}}, "+2": {"nearest_atoms_Å": {"N": [1.92, 1.93, 1.93, 1.93]}, "guest_off_its_site_Å": 0.1, "largest_move_of_a_host_atom_Å": 0.28, "the_cell's_moment_μB": 2, "moment_on_the_guest_μB": 1.36, "highest_filled_orbital": {"eV": 1.12, "percent_on_the_guest": 51}, "lowest_empty_orbital": {"eV": 2.33, "percent_on_the_guest": 70}}, "+1": {"nearest_atoms_Å": {"N": [1.91, 1.91, 2.03, 2.03]}, "guest_off_its_site_Å": 0.23, "largest_move_of_a_host_atom_Å": 0.32, "the_cell's_moment_μB": 1, "moment_on_the_guest_μB": 0.84, "highest_filled_orbital": {"eV": 1.62, "percent_on_the_guest": 52}, "lowest_empty_orbital": {"eV": 2.64, "percent_on_the_guest": 76}}, "0": {"is_settled": false, "nearest_atoms_Å": {"N": [1.98, 1.98, 2.06, 2.07]}, "guest_off_its_site_Å": 0.2, "largest_move_of_a_host_atom_Å": 0.3, "the_cell's_moment_μB": 0, "highest_filled_orbital": {"eV": 2.24, "percent_on_the_guest": 76}, "lowest_empty_orbital": {"eV": 3.09, "percent_on_the_guest": 66}}, "-2": {"is_settled": false, "nearest_atoms_Å": {"N": [1.83, 2.16, 2.17, 2.53]}, "guest_off_its_site_Å": 0.64, "largest_move_of_a_host_atom_Å": 0.89, "the_cell's_moment_μB": 0, "highest_filled_orbital": {"eV": 1.92, "percent_on_the_guest": 59}, "lowest_empty_orbital": {"eV": 2.95, "percent_on_the_guest": 75}}}}, "HSE06": {"moments_and_shares": "Hirshfeld's and Voronoi's, in our DFT code", "nearest_atoms_of_the_replaced_atom_Å": {"N": [2.12, 2.12, 2.19, 2.21]}, "by_charge": {"+4": {"nearest_atoms_Å": {"N": [1.79, 1.79, 1.81, 1.84]}, "guest_off_its_site_Å": 0.04, "largest_move_of_a_host_atom_Å": 0.37, "the_cell's_moment_μB": 0, "highest_filled_orbital": {"eV": -0.18, "percent_on_the_guest": 0}, "lowest_empty_orbital": {"eV": 2.03, "percent_on_the_guest": 45}}, "+3": {"nearest_atoms_Å": {"N": [1.83, 1.83, 1.88, 1.89]}, "guest_off_its_site_Å": 0.03, "largest_move_of_a_host_atom_Å": 0.31, "the_cell's_moment_μB": 1, "moment_on_the_guest_μB": 0.66, "highest_filled_orbital": {"eV": 0.67, "percent_on_the_guest": 43}, "lowest_empty_orbital": {"eV": 2.52, "percent_on_the_guest": 42}}, "+2": {"nearest_atoms_Å": {"N": [1.9, 1.9, 1.91, 1.92]}, "guest_off_its_site_Å": 0.12, "largest_move_of_a_host_atom_Å": 0.3, "the_cell's_moment_μB": 2, "moment_on_the_guest_μB": 1.25, "highest_filled_orbital": {"eV": 1.21, "percent_on_the_guest": 38}, "lowest_empty_orbital": {"eV": 3.29, "percent_on_the_guest": 40}}, "+1": {"nearest_atoms_Å": {"N": [1.89, 1.89, 2.01, 2.01]}, "guest_off_its_site_Å": 0.24, "largest_move_of_a_host_atom_Å": 0.33, "the_cell's_moment_μB": 1, "moment_on_the_guest_μB": 0.74, "highest_filled_orbital": {"eV": 1.76, "percent_on_the_guest": 41}, "lowest_empty_orbital": {"eV": 3.75, "percent_on_the_guest": 55}}, "0": {"nearest_atoms_Å": {"N": [1.95, 1.96, 2.05, 2.05]}, "guest_off_its_site_Å": 0.21, "largest_move_of_a_host_atom_Å": 0.31, "the_cell's_moment_μB": 0, "highest_filled_orbital": {"eV": 2.36, "percent_on_the_guest": 59}, "lowest_empty_orbital": {"eV": 4.16, "percent_on_the_guest": 38}}, "-2": {"nearest_atoms_Å": {"N": [1.81, 2.15, 2.15, 2.49]}, "guest_off_its_site_Å": 0.61, "largest_move_of_a_host_atom_Å": 0.89, "the_cell's_moment_μB": 0, "highest_filled_orbital": {"eV": 2.08, "percent_on_the_guest": 45}, "lowest_empty_orbital": {"eV": 4.15, "percent_on_the_guest": 55}}}}, "DD-RSH-CAM": {"moments_and_shares": "Hirshfeld's and Voronoi's, in our DFT code", "nearest_atoms_of_the_replaced_atom_Å": {"N": [2.12, 2.12, 2.19, 2.21]}, "by_charge": {"+4": {"nearest_atoms_Å": {"N": [1.79, 1.79, 1.81, 1.83]}, "guest_off_its_site_Å": 0.03, "largest_move_of_a_host_atom_Å": 0.39, "the_cell's_moment_μB": 0, "highest_filled_orbital": {"eV": -0.19, "percent_on_the_guest": 0}, "lowest_empty_orbital": {"eV": 2.83, "percent_on_the_guest": 45}}, "+3": {"nearest_atoms_Å": {"N": [1.83, 1.83, 1.88, 1.89]}, "guest_off_its_site_Å": 0.03, "largest_move_of_a_host_atom_Å": 0.31, "the_cell's_moment_μB": 1, "moment_on_the_guest_μB": 0.69, "highest_filled_orbital": {"eV": 0.56, "percent_on_the_guest": 40}, "lowest_empty_orbital": {"eV": 3.23, "percent_on_the_guest": 41}}, "+2": {"nearest_atoms_Å": {"N": [1.9, 1.9, 1.91, 1.91]}, "guest_off_its_site_Å": 0.1, "largest_move_of_a_host_atom_Å": 0.29, "the_cell's_moment_μB": 2, "moment_on_the_guest_μB": 1.31, "highest_filled_orbital": {"eV": 1.15, "percent_on_the_guest": 37}, "lowest_empty_orbital": {"eV": 4.18, "percent_on_the_guest": 38}}, "+1": {"nearest_atoms_Å": {"N": [1.89, 1.89, 2.01, 2.01]}, "guest_off_its_site_Å": 0.23, "largest_move_of_a_host_atom_Å": 0.32, "the_cell's_moment_μB": 1, "moment_on_the_guest_μB": 0.78, "highest_filled_orbital": {"eV": 1.85, "percent_on_the_guest": 42}, "lowest_empty_orbital": {"eV": 4.58, "percent_on_the_guest": 34}}, "0": {"nearest_atoms_Å": {"N": [1.95, 1.96, 2.05, 2.05]}, "guest_off_its_site_Å": 0.21, "largest_move_of_a_host_atom_Å": 0.3, "the_cell's_moment_μB": 0, "highest_filled_orbital": {"eV": 2.34, "percent_on_the_guest": 59}, "lowest_empty_orbital": {"eV": 4.95, "percent_on_the_guest": 32}}, "-2": {"nearest_atoms_Å": {"N": [1.93, 2.08, 2.08, 2.48]}, "guest_off_its_site_Å": 0.51, "largest_move_of_a_host_atom_Å": 0.96, "the_cell's_moment_μB": 2, "moment_on_the_guest_μB": 1.48, "highest_filled_orbital": {"eV": 2.34, "percent_on_the_guest": 59}, "lowest_empty_orbital": {"eV": 4.83, "percent_on_the_guest": 39}}}}}, "structure": {"host": {"relaxed_in": "r²SCAN", "relaxed_by": "our DFT code", "cell": {"a": 11.845, "b": 3.271, "c": 5.736, "beta": 118.34}, "sites": [["Y", "2a", 0, 0, 0], ["Al", "2a", 0.2359, 0, 0.8852], ["Al", "2a", 0.4979, 0, 0.4855], ["Al", "2a", 0.7508, 0, 0.414], ["N", "2a", 0.053, 0, 0.6809], ["N", "2a", 0.3036, 0, 0.2896], ["N", "2a", 0.5731, 0, 0.2669], ["N", "2a", 0.7878, 0, 0.784]], "starting_structure": "an ordered model of a disordered alloy, made by putting other elements into a structure from the Materials Project or the Crystallography Open Database and relaxing it with the learned potential PET-OMat"}, "defect_in_r²SCAN": {"supercell_vectors_Å": [[0.0, -9.812, 0.0], [9.133, 0.0, 5.029], [-8.634, -4.906, 5.067]], "the_16_nearest_atoms_from_the_guest_by_charge_Å": {"+4": [["N", 0.13, 1.35, 1.2], ["N", 0.13, -1.35, 1.2], ["N", -1.63, 0.0, -0.86], ["N", 1.34, 0.0, -1.29], ["Al", 3.2, 0.0, -0.43], ["Y", 0.05, -3.24, 0.04], ["Y", 0.05, 3.25, 0.04], ["Al", -1.43, -1.6, 2.48], ["Al", -1.43, 1.61, 2.48], ["Al", -1.21, 0.0, -3.05], ["N", 2.92, 0.0, 1.52], ["Al", 2.01, -1.6, 2.12], ["Al", 2.01, 1.6, 2.12], ["Al", -2.81, 1.77, -0.46], ["Al", -2.82, -1.77, -0.46], ["Al", 1.35, 1.75, -2.59]], "+3": [["N", 0.13, -1.36, 1.24], ["N", 0.13, 1.37, 1.24], ["N", -1.68, 0.0, -0.9], ["N", 1.32, 0.0, -1.38], ["Al", 3.16, 0.0, -0.47], ["Y", 0.03, -3.23, 0.04], ["Y", 0.03, 3.23, 0.03], ["Al", -1.24, 0.0, -3.01], ["N", 2.89, 0.0, 1.51], ["Al", -1.41, -1.6, 2.47], ["Al", -1.42, 1.6, 2.47], ["Al", 1.96, -1.6, 2.1], ["Al", 1.96, 1.6, 2.1], ["Al", -2.79, -1.72, -0.49], ["Al", -2.79, 1.72, -0.49], ["Al", 1.34, 1.71, -2.58]], "+2": [["N", 1.37, 0.0, -1.35], ["N", -1.71, 0.0, -0.89], ["N", 0.16, -1.37, 1.35], ["N", 0.16, 1.37, 1.35], ["Al", -1.25, 0.0, -2.93], ["Al", 3.17, 0.0, -0.4], ["Y", 0.05, -3.22, 0.12], ["Y", 0.05, 3.22, 0.12], ["Al", -2.77, -1.7, -0.43], ["Al", -2.77, 1.7, -0.43], ["Al", -1.36, -1.57, 2.54], ["Al", -1.36, 1.58, 2.53], ["Al", 1.92, -1.57, 2.17], ["Al", 1.92, 1.57, 2.17], ["Al", 1.36, 1.7, -2.5], ["Al", 1.36, -1.7, -2.51]], "+1": [["N", 1.42, 0.0, -1.28], ["N", -1.73, 0.0, -0.83], ["N", 0.21, -1.32, 1.52], ["N", 0.21, 1.32, 1.52], ["Al", -1.24, 0.0, -2.83], ["Y", 0.08, 3.14, 0.26], ["Y", 0.08, -3.14, 0.26], ["Al", 3.2, 0.0, -0.27], ["Al", -2.73, -1.69, -0.32], ["Al", -2.73, 1.69, -0.31], ["Al", 1.39, 1.7, -2.38], ["Al", 1.39, -1.7, -2.38], ["Al", -1.28, -1.55, 2.66], ["Al", -1.28, 1.56, 2.66], ["Al", 1.91, -1.55, 2.3], ["Al", 1.92, 1.55, 2.3]], "0, not settled": [["N", 1.42, 0.0, -1.37], ["N", -1.74, 0.0, -0.95], ["N", 0.24, -1.34, 1.56], ["N", 0.24, 1.34, 1.55], ["Y", 0.1, -3.09, 0.23], ["Y", 0.1, 3.09, 0.22], ["Al", -1.23, 0.0, -2.86], ["Al", -2.67, -1.65, -0.39], ["Al", -2.67, 1.66, -0.39], ["Al", 3.17, 0.0, -0.34], ["Al", 1.42, -1.67, -2.42], ["Al", 1.42, 1.68, -2.42], ["Al", -1.26, -1.55, 2.64], ["Al", -1.25, 1.56, 2.64], ["Al", 1.94, -1.54, 2.28], ["Al", 1.94, 1.55, 2.28]], "-2, not settled": [["N", 0.23, 0.0, -1.82], ["N", -0.39, 1.34, 1.66], ["N", -0.39, -1.34, 1.66], ["N", -2.43, 0.0, -0.69], ["Al", 2.53, 0.0, 0.06], ["Al", 0.68, 1.75, -2.34], ["Al", 0.68, -1.75, -2.35], ["Al", -1.76, 0.0, -2.53], ["Y", -0.48, 3.06, 0.33], ["Y", -0.48, -3.06, 0.34], ["Al", 1.3, 1.53, 2.42], ["Al", 1.3, -1.53, 2.42], ["N", 2.46, 0.0, 2.08], ["Al", -3.27, 1.61, -0.19], ["Al", -3.28, -1.62, -0.19], ["Al", -1.87, 1.55, 2.74]]}}}, "notes": {"on all the methods": ["Charges from +4 to −4 were calculated, in a supercell of 72 atoms whose images lie 9.8 Å apart. There, at one mean-value k-point, away from Γ, VASP relaxed 118 defect structures with PBEsol, and then, with r²SCAN, the best at each charge that the defect held. A relaxation stops, often at its first step in the second functional, once it is predicted to gain under 4 meV more in the first or 8 meV in the second (16 after its first step), and that gain is counted. One that runs out of steps may have up to 50 meV left. The size correction (after Kumagai and Oba) uses a static permittivity of 9.7 to 11.6 by axis. Of the structures in PBEsol, 56 began from random distortions, at charges of +4, +3, +2, +1, 0, −1, −2 and −3. Where PBEsol left other forms near the best there, the lowest few were relaxed in r²SCAN too. Last, seven in PBEsol began from the best structure of a nearby charge. That stage found no clearly lower state that is counted.", "Only the nearest neighbours are listed, so longer bonds may be left out.", "Every value leaves out spin–orbit coupling, which in r²SCAN hardly changes the host's gap. It is strong in the 5d shell of Re, so any level or spin that involves that shell is less sure.", "The host was relaxed with its symmetry kept. On a coarser k-mesh that both codes took, VASP's gap with the supercell's PAW files differs from our DFT code's in HSE06 by −0.021 eV (−0.6%), and in DD-RSH-CAM by −0.032 eV (−0.8%).", "DD-RSH-CAM's share of exact exchange comes from the electronic permittivity in r²SCAN, and wasn't made self-consistent. Fitted to the screening in the random-phase approximation on r²SCAN's bands, its inverse range is 1.39 Å⁻¹.", "The search can still miss a lower structure. In 91 settled defects of a random sample, twelve further random starting structures at each charge that they held lowered the least energy at some Fermi level by over 0.1 eV in 11, in r²SCAN's first supercell. The median of those falls was 0.4 eV (17% of the gap), and the largest 1.9 eV. Counting unstable charges too, 27 of 424 states fell by over 0.1 eV. This record's values include no such further random structures.", "To scale any error here, 0.1 eV is 2.7% of this crystal's gap in HSE06. The tests and other runs of ours that the methods' notes cite mostly used earlier builds of the programs."], "on r²SCAN": ["Aligned by the mean electrostatic potential, HSE06's valence-band top lies 0.67 eV below r²SCAN's, and its conduction-band bottom 0.05 eV above r²SCAN's, whose gap is 2.99 eV with the supercell's settings. Unless it is said below, a deep level stays put while those edges move, so its depth changes by that edge's shift.", "With r²SCAN, VASP also relaxed the states that are stable or nearly so in a larger supercell, of 144 atoms whose images lie 12.4 Å apart, and corrected them likewise. That changed their energies by −0.13 eV at +4, −0.07 eV at +3, −0.06 eV at +2, −0.16 eV at +1, −0.26 eV at 0, −0.17 eV at −1 and −0.31 eV at −2. The results include those changes, while the structures and the relaxation that follows a capture are the first cell's. Any other charge takes the change of the nearest one that was repeated. Counting from the valence-band top, the first cell alone gave (+4/+3) at 0.22 eV; (+3/+2) at 1.09 eV; (+2/+1) at 2.06 eV; (+1/0) at 2.92 eV; (0/−2) at 3.53 eV. A still larger cell might move (+1/0) by up to as much again, either way.", "The level (0/−2) takes more than one electron at once (negative U), and there the charge −1 lies 0.24 eV higher.", "At a charge of +4, it has 4 N at 1.81 to 1.86 Å, where Y had 4 N at 2.12 to 2.21 Å. At a charge of +3, with one unpaired electron and 80% of the atoms' spin on one Re, it has 4 N at 1.85 to 1.91 Å, where Y had 4 N at 2.12 to 2.21 Å. At a charge of +2, with two unpaired electrons and 75% of the atoms' spin on one Re, it has 4 N at 1.93 Å, where Y had 4 N at 2.12 to 2.21 Å. At a charge of +1, with one unpaired electron and 83% of the atoms' spin on one Re, it has 4 N at 1.91 to 2.03 Å, where Y had 4 N at 2.12 to 2.21 Å. At a charge of 0, it has 4 N at 1.98 to 2.07 Å, where Y had 4 N at 2.12 to 2.21 Å.", "These energies put the crystal 276 meV per atom above its competing phases of other formulas, so it is taken as level with them, which narrows the chemical potentials' range or fixes them.", "Of that relaxation, 0.19 eV is the correction for the cell's size, mostly for the ions' polarisation beyond it. The motion and its forces are only those within the cell. By the forces that set off that motion, the phonons' mean energy is 68 meV, and so the Huang–Rhys factor is 9.5. That makes the band 0.49 eV wide at half its height in the cold, and 0.53 eV at 300 K. The two states' parabolas cross 0.68 eV up, which is the classical barrier to capture without light. Any error in HSE06's gap passes into these energies. Stiff modes rule the phonons' mean energy, so the Huang–Rhys factor is a lower bound. This isn't the light of a transition within Re's own d or f shells, which wasn't calculated. The hole is taken from its band's edge, though by this method it first traps itself in this crystal, by perhaps 0.18 eV, which would lower the zero-phonon line by as much. In our tests of an earlier version of this method in GaN, emission peaks were 0.15 to 0.9 eV too low, or 4 to 26% of its gap.", "Where Re has a partly filled d or f shell, its levels are less sure, since r²SCAN misplaces such a shell. The spin isn't settled, since in the first supercell, with two unpaired electrons the charge of 0 lies only about 0.11 eV higher than with none; and with two unpaired electrons the charge of −2 lies only about 0.05 eV higher than with none. That near the valence-band top, and at so high a charge, (+4/+3) may not lie in the gap at all, given the error of the correction for the cell's size. That near the conduction-band bottom, and at so high a charge, (0/−2) may not lie in the gap at all, given the error of the correction for the cell's size.", "With the Fermi level at the valence-band top, the formation energy is 18.10 eV at a charge of −4. By these runs that charge is never stable, and in a larger cell the defect may not keep it.", "N₂ is taken as no richer than at 1000 K and 1 bar, and all else is at 0 K. With the Fermi level less than 1.59 eV above the valence-band top its energy is below zero, so it would form until it had pushed the Fermi level back. No growth is in equilibrium with so unstable a crystal. ", "The size correction reaches 3.0 eV in the first supercell, so the energy at a charge of +4, +3 and −3 is less sure. The level (+4/+3) lies inside r²SCAN's own valence band, and would leave the gap if it moved with that edge to HSE06's. By this method, the last hole at a charge of +4 is bound hardly more deeply, if at all, than one that traps itself in the perfect crystal, which gains perhaps 0.18 eV with its self-interaction avoided. So it may belong or pass to the host, and that charge may not be stable. Its structure at a charge of −2 isn't described here, and may differ by bonds that are broken or made. HSE06 often makes so wide a gap too narrow, by a few tenths of an eV or, in the widest, by over 2 eV, so levels may lie further from one edge or both than is given, and one just inside the true gap may be missed. The edges' error also passes into the formation energies of charged states, and of those with a shallow or localised carrier.", "The chemical potentials rest on energies at 0 K in r²SCAN, by our DFT code, of the elements, the host and any competing phases, each relaxed within its symmetry and searched for lower magnetic states in small cells. Those phases were picked from lists of known and predicted crystals by earlier calculations and learned potentials' estimates, so one may have been missed. Unmeasured cells that seem to be only the host with a little of the guest weren't counted."], "on HSE06": ["Our DFT code then relaxed the perfect cell and 14 of the defect's structures in HSE06, on the same lattice. The perfect cell's atoms moved by up to 0.01 Å, which gained 0.02 eV, and the defect's structures were given the same moves beforehand. The valence-band top and the gap of 3.73 eV are HSE06's by our DFT code for the crystal's own cell, whose atoms were relaxed likewise, but on a k-mesh and with its symmetry kept. That widened the gap by 0.02 eV.", "At each structure's end our DFT code searched for a lower electronic state, with the net spin free. The atoms were held in that search, so it can miss a state that is lower only once they have moved. For the states that count it found none more than 0.03 eV lower.", "At a charge of −2 the defect was also relaxed from the structure and spin that it has in DD-RSH-CAM, which gave no clearly lower state that it holds tightly.", "With r²SCAN, VASP also relaxed the states that are stable or nearly so in a larger supercell, of 144 atoms whose images lie 12.4 Å apart, and corrected them likewise. That changed their energies by −0.13 eV at +4, −0.07 eV at +3, −0.06 eV at +2, −0.16 eV at +1, −0.26 eV at 0, −0.17 eV at −1 and −0.31 eV at −2. HSE06 wasn't run in that cell, and its energies at those charges are given the same changes. A still larger cell might move a level by up to as much again, either way. Any other charge takes the change of the nearest one that was repeated.", "As the Fermi level rises through the gap, the defect's charge goes from +4 to +3, then +2, then +1, then 0, then −2. (+4/+3) lies 0.24 eV above the valence-band top and 3.49 eV below the conduction-band bottom. (+3/+2) lies 1.05 eV above the valence-band top and 2.68 eV below the conduction-band bottom. (+2/+1) lies 1.88 eV above the valence-band top and 1.85 eV below the conduction-band bottom. (+1/0) lies 2.77 eV above the valence-band top and 0.96 eV below the conduction-band bottom. (0/−2) lies 3.47 eV above the valence-band top and 0.26 eV below the conduction-band bottom. It takes more than one electron at once (negative U), and there the charge −1 lies 0.29 eV higher.", "At a charge of +4, it has 4 N at 1.79 to 1.84 Å, where Y had 4 N at 2.12 to 2.21 Å. At a charge of +3, with one unpaired electron and 65% of the atoms' spin on one Re, it has 4 N at 1.83 to 1.89 Å, where Y had 4 N at 2.12 to 2.21 Å. At a charge of +2, with two unpaired electrons and 63% of the atoms' spin on one Re, it has 4 N at 1.91 Å, where Y had 4 N at 2.12 to 2.21 Å. At a charge of +1, with one unpaired electron and 73% of the atoms' spin on one Re, it has 4 N at 1.89 to 2.01 Å, where Y had 4 N at 2.12 to 2.21 Å. At a charge of 0, it has 4 N at 1.95 to 2.05 Å, where Y had 4 N at 2.12 to 2.21 Å.", "The defect's own relaxation in HSE06 gained 0.04 eV at +4, 0.03 eV at +3, 0.02 eV at +2, 0.02 eV at +1, 0.02 eV at 0, 0.02 eV at −1, 0.04 eV at −2, 0.01 eV at −3 and 0.02 eV at −4.", "At a charge of +1 the defect can capture a hole from the valence-band top, which frees 1.88 eV. The atoms then move, by 2.1 amu^½ Å in mass-weighted distance, and give 0.73 eV to phonons, so the emission peaks at 1.15 eV. Of that relaxation, 0.21 eV is the correction for the cell's size, mostly for the ions' polarisation beyond it. The motion and its forces are only those within the cell. By the forces that set off that motion, the phonons' mean energy is 69 meV, and so the Huang–Rhys factor is 11. That makes the band 0.53 eV wide at half its height in the cold, and 0.56 eV at 300 K. The two states' parabolas cross 0.46 eV up, which is the classical barrier to capture without light. Any error in HSE06's gap passes into these energies. Stiff modes rule the phonons' mean energy, so the Huang–Rhys factor is a lower bound. This isn't the light of a transition within Re's own d or f shells, which wasn't calculated. This hybrid's light, as it's calculated here, wasn't checked against measurement.", "Where Re has a partly filled d or f shell, its levels are less sure, since its starting structures and spins come from semilocal functionals, and a hybrid too can misplace such a shell. That near the valence-band top, and at so high a charge, (+4/+3) may not lie in the gap at all, given the error of the correction for the cell's size. That near the conduction-band bottom, and at so high a charge, (0/−2) may not lie in the gap at all, given the error of the correction for the cell's size.", "In the study in r²SCAN, the last hole at a charge of +4 is bound hardly more deeply, if at all, than one that traps itself in the perfect crystal, which gains perhaps 0.18 eV with its self-interaction avoided. So it may belong or pass to the host, and that charge may not be stable. HSE06 often makes so wide a gap too narrow, by a few tenths of an eV or, in the widest, by over 2 eV, so levels may lie further from one edge or both than is given, and one just inside the true gap may be missed."], "on DD-RSH-CAM": ["Our DFT code then relaxed the perfect cell and 14 of the defect's structures in DD-RSH-CAM, on the same lattice. The perfect cell's atoms moved by up to 0.01 Å, which gained 0.03 eV, and the defect's structures were given the same moves beforehand. The valence-band top and the gap of 4.26 eV are DD-RSH-CAM's by our DFT code for the crystal's own cell, whose atoms were relaxed likewise, but on a k-mesh and with its symmetry kept. That widened the gap by 0.04 eV. DD-RSH-CAM's share of exact exchange falls from 100% at short range to 20% at long range, which is the inverse of the crystal's electronic permittivity, and is half way between at 0.3 Å.", "At each structure's end our DFT code searched for a lower electronic state, with the net spin free. The atoms were held in that search, so it can miss a state that is lower only once they have moved. At a charge of −4 the state that counts is that search's, with opposed moments and no net spin, and lies 0.03 eV below the state with no net spin from which the search began, which is part of its gain on relaxing.", "At a charge of −1 the defect was also relaxed from the structure and spin that it has in HSE06, which gave no clearly lower state that it holds tightly.", "With r²SCAN, VASP also relaxed the states that are stable or nearly so in a larger supercell, of 144 atoms whose images lie 12.4 Å apart, and corrected them likewise. That changed their energies by −0.13 eV at +4, −0.07 eV at +3, −0.06 eV at +2, −0.16 eV at +1, −0.26 eV at 0, −0.17 eV at −1 and −0.31 eV at −2. DD-RSH-CAM wasn't run in that cell, and its energies at those charges are given the same changes. A still larger cell might move a level by up to as much again, either way. Any other charge takes the change of the nearest one that was repeated.", "As the Fermi level rises through the gap, the defect's charge goes from +4 to +3, then +2, then +1, then 0, then −2. (+4/+3) lies 0.59 eV above the valence-band top and 3.67 eV below the conduction-band bottom. (+3/+2) lies 1.36 eV above the valence-band top and 2.90 eV below the conduction-band bottom. (+2/+1) lies 2.36 eV above the valence-band top and 1.90 eV below the conduction-band bottom. (+1/0) lies 3.24 eV above the valence-band top and 1.02 eV below the conduction-band bottom. (0/−2) lies 3.97 eV above the valence-band top and 0.29 eV below the conduction-band bottom. It takes more than one electron at once (negative U), and there the charge −1 lies 0.21 eV higher.", "That puts (+4/+3) 3.43 eV, (+3/+2) 2.61 eV, (+2/+1) 1.75 eV, (+1/0) 0.90 eV and (0/−2) 0.20 eV below HSE06's conduction-band bottom.", "At a charge of +4, it has 4 N at 1.79 to 1.83 Å, where Y had 4 N at 2.12 to 2.21 Å. At a charge of +3, with one unpaired electron and 69% of the atoms' spin on one Re, it has 4 N at 1.83 to 1.89 Å, where Y had 4 N at 2.12 to 2.21 Å. At a charge of +2, with two unpaired electrons and 66% of the atoms' spin on one Re, it has 4 N at 1.91 Å, where Y had 4 N at 2.12 to 2.21 Å. At a charge of +1, with one unpaired electron and 75% of the atoms' spin on one Re, it has 4 N at 1.89 to 2.01 Å, where Y had 4 N at 2.12 to 2.21 Å. At a charge of 0, it has 4 N at 1.95 to 2.05 Å, where Y had 4 N at 2.12 to 2.21 Å.", "The defect's own relaxation in DD-RSH-CAM gained 0.08 eV at +4, 0.05 eV at +3, 0.03 eV at +2, 0.02 eV at +1, 0.02 eV at 0, 0.03 eV at −1, 0.05 eV at −2, 0.02 eV at −3 and 0.06 eV at −4.", "At a charge of +1 the defect can capture a hole from the valence-band top, which frees 2.36 eV. The atoms then move, by 2.3 amu^½ Å in mass-weighted distance, and give 0.78 eV to phonons, so the emission peaks at 1.59 eV. Of that relaxation, 0.21 eV is the correction for the cell's size, mostly for the ions' polarisation beyond it. The motion and its forces are only those within the cell. By the forces that set off that motion, the phonons' mean energy is 69 meV, and so the Huang–Rhys factor is 11. That makes the band 0.54 eV wide at half its height in the cold, and 0.58 eV at 300 K. The two states' parabolas cross 0.81 eV up, which is the classical barrier to capture without light. Any error in DD-RSH-CAM's gap passes into these energies. Stiff modes rule the phonons' mean energy, so the Huang–Rhys factor is a lower bound. This isn't the light of a transition within Re's own d or f shells, which wasn't calculated. This hybrid's light, as it's calculated here, wasn't checked against measurement.", "Where Re has a partly filled d or f shell, its levels are less sure, since its starting structures and spins come from semilocal functionals, and a hybrid too can misplace such a shell. That near the conduction-band bottom, and at so high a charge, (0/−2) may not lie in the gap at all, given the error of the correction for the cell's size.", "In the study in r²SCAN, the last hole at a charge of +4 is bound hardly more deeply, if at all, than one that traps itself in the perfect crystal, which gains perhaps 0.18 eV with its self-interaction avoided. So it may belong or pass to the host, and that charge may not be stable."]}, "run_times": ["HSE06 single point, with a search for lower states, in our DFT code, 2 runs (72 atoms): 175 to 602 s each on 8 vCPUs (AMD EPYC, Intel Xeon).", "HSE06 relaxation, with a search for lower states, in our DFT code, 15 runs (72 atoms): 117 to 2,978 s each on 8 vCPUs (AMD EPYC, Intel Xeon).", "HSE06 band edges of the host in our DFT code (8 atoms): 15 s on 16 vCPUs (AMD EPYC).", "HSE06 relaxation of the host's own cell in our DFT code (8 atoms): 34 s on 8 vCPUs (AMD EPYC).", "HSE06 band edges of the host in our DFT code (8 atoms): 35 s on 8 vCPUs (Intel Xeon).", "DD-RSH-CAM single point, with a search for lower states, in our DFT code, 2 runs (72 atoms): 261 to 728 s each on 8 vCPUs (AMD EPYC, Intel Xeon).", "DD-RSH-CAM relaxation, with a search for lower states, in our DFT code, 15 runs (72 atoms): 179 to 2,381 s each on 8 vCPUs (AMD EPYC, Intel Xeon).", "DD-RSH-CAM band edges of the host in our DFT code (8 atoms): 25 s on 16 vCPUs (AMD EPYC).", "DD-RSH-CAM relaxation of the host's own cell in our DFT code (8 atoms): 42 s on 8 vCPUs (AMD EPYC).", "DD-RSH-CAM band edges of the host in our DFT code (8 atoms): 39 s on 8 vCPUs (AMD EPYC).", "HSE06 single point of a reference in our DFT code, 2 runs (2 atoms): 39 to 66 s each on 8 vCPUs (AMD EPYC, Intel Xeon).", "r²SCAN single point, with a search for lower states, in our DFT code, 7 runs (72 atoms): 29 to 709 s each on 8 vCPUs (AMD EPYC, Intel Xeon).", "r²SCAN single point of a reference in our DFT code, 2 runs (2 atoms): 7 to 10 s each on 8 vCPUs (AMD EPYC, Intel Xeon).", "G₀W₀ of the host in our DFT code (8 atoms): 34 s on 16 vCPUs (Intel Xeon).", "G₀W₀ of a doped supercell in our DFT code, 2 runs (72 atoms): 52 to 67 s each on 16 vCPUs (AMD EPYC, Intel Xeon)."]}